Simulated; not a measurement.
{"formula": "Li2UBr6", "space_group": "C2/m", "property": "lattice thermal conductivity", "of": {"temperature_K": 300}, "method": {"name": "the phonons' Boltzmann equation with three-phonon, four-phonon and isotope scattering but none by spins, and wave-like tunnelling between branches, on forces from r²SCAN+U", "program": "The DFT code, phono3py 4.13 and FourPhonon 1.3, with our own scripts for the force constants", "known_error": "In our tests near 300 K, some in PBEsol, crystals that were too anharmonic for this method or had imaginary modes came out at 0.3 to 4 times the measured value."}, "notes": ["The crystal is taken as perfectly ordered, and any mixing of its elements on one kind of site, as in a solid solution, would usually lower the conductivity, and greatly if their masses differ widely.", "The forces are those of the ferromagnetic state that was calculated, at 0 K. Heat that the spins carry is left out, and so is their scattering of phonons. That scattering would lower the lattice's part, above all where the spins are disordered. In our test at 300 K, MnF₂, MnO and MnTe, and NiO and Fe₂O₃ with a U, came out at 0.7 to 1.4 times their measured conductivities, but Cr₂O₃ at 3.4 times.", "An element's sites are numbered in the order in which the structure lists them.", "Wavevectors q are in the reciprocal axes of the conventional cell. After ≡ comes the shortest equivalent one.", "The vibrations are calculated without spin–orbit coupling, which can shift them with such heavy atoms.", "The remaining notes are on the crystal's structure and ground state.", "The ground state's moments on uranium are the spins alone, without the orbital moments that spin–orbit coupling brings. The real moments on uranium, and their order, may be quite different, or they may vanish.", "In our tests on UO₂, CeO₂ and CeF₃, the gap in r²SCAN+U was about 1 to 3 eV too narrow (against the measured gaps in Chen and Kaltsoyannis, J. Phys. Chem. C 126, 11426, 2022; Lukens et al., Chemical Science, 2023; and Itoh et al., Journal of Luminescence, 2009).", "With spin–orbit coupling a gap in r²SCAN+U is usually too narrow, so it needn't be nearer the real one than the gap without.", "r²SCAN+U can choose the wrong magnetic order, or give one to a crystal that really has none."], "caution": "Some of these results are doubtful; see the notes after them.", "values": {"conductivity_W_per_m_K": null}, "structure": {"cell": {"a": 7.007, "b": 11.881, "c": 6.995, "beta": 110.96}, "sites": [["Li", "4g", 0, 0.1566, 0], ["U", "2c", 0, 0, 0.5], ["Br", "4i", 0.24, 0, 0.2535], ["Br", "8j", 0.2315, 0.1655, 0.7641]], "relaxed_in": "r²SCAN+U (U = 1 eV on uranium)", "starting_structure": "a calculated one from the Open Quantum Materials Database"}, "ground_state": {"method": "r²SCAN+U", "program": "dft", "energy_above_hull_meV_per_atom": 22, "magnetic_order": "ferromagnetic", "kind_of_order_is_decided_in_this_method": false}, "notes_on_the_results": {"notes": ["The conductivity isn't settled, since at 300 K the calculated widths of its phonons are on average 19.0% of their frequencies, counting none as over 100%, and we trust this perturbation theory only up to 8%. Without four-phonon scattering, whose calculated rates are unsure once they are so high, the mean width would be 10.3%. The fitted force constants give no imaginary phonon.", "The solution itself came to 0.42 W/(m K), as a mean over directions. That and the figures below may be far off, and count as no values. In our tests, crystals that were too anharmonic mostly came out at 0.4 to 0.9 times their measured conductivities, but CuI at 4 times. The force constants were fitted to the forces in 158 randomly displaced supercells, with Born charges found by perturbation theory with PBEsol+U, on the crystal as relaxed in that, with a U of 4 eV on uranium.", "By direction, the solution came to 0.31 W/(m K) along a, 0.35 along b and 0.61 along c, and its principal values are 0.29, 0.35 and 0.62. The lowest lies 8° from the normal to b and c.", "The heat capacity is 1.32 MJ/(m³ K). In displacements as large as classical thermal motion's, the cubic forces are 25% of the harmonic ones. The strongest bonds set that figure, which says little of a loosely held atom. Over all the modes, most of which carry little heat, the phonons' widths are on average 19.0% of their frequencies, and would be 10.3% without four-phonon scattering. Four-phonon collisions make 32% of the scattering of those that carry the heat.", "Half of the heat is carried by phonons below 24 cm⁻¹, and nine tenths below 66, in a spectrum that reaches 301 and whose widest gap runs from 101 to 124. Half is carried by free paths of over 5.7 nm, in modes that hold 1.2% of the heat capacity. Half is carried by phonons that are faster than 1.2 km/s, and half by those that live longer than 4.4 ps. These medians follow whichever modes still carry the heat, so more scattering can raise them. Those figures are of the mean over directions. In the worst one, half of the heat is carried by modes that hold 0.58% of the heat capacity, and the carriers' velocities have a median component that way of 0.78 km/s, and their lifetimes a median of 5.7 ps. In the best, those are 0.87%, 1.1 km/s and 3.9 ps.", "By frequency, in steps of 20 cm⁻¹ from zero, the shares of the heat are 40, 37, 11, 5, 1, 0, 1 and 0%, with 5% above 160. By branch, counted from the lowest at each wavevector, the first 6 carry 23, 23, 25, 9, 3 and 2%, and the other 21 together 14%.", "These are the 8 modes with the largest shares of the heat on this mesh of 1,210 wavevectors, each with its number of equivalent wavevectors, its frequency, speed and lifetime, and their joint share: branch 3 at q = (1/11, 0, −1/11), ×2, 12 cm⁻¹, 2.7 km/s, 24 ps, 2.9%; branch 3 at q = (0, 0, 1/11), ×2, 13 cm⁻¹, 2.9 km/s, 21 ps, 2.8%; branch 2 at q = (1/11, 0, −1/11), ×2, 7 cm⁻¹, 1.3 km/s, 55 ps, 1.7%; branch 3 at q = (1/11, 0, 0), ×2, 9 cm⁻¹, 2.0 km/s, 25 ps, 1.6%; branch 1 at q = (1/11, 0, −1/11), ×2, 6 cm⁻¹, 1.3 km/s, 52 ps, 1.5%; branch 2 at q = (0, 1/5, 1/11), ×4, 11 cm⁻¹, 1.5 km/s, 16 ps, 1.2%; branch 3 at q = (1/11, 1/5, −1/11), ×4, 18 cm⁻¹, 2.3 km/s, 6.6 ps, 1.1%; branch 1 at q = (0, 0, 1/11), ×2, 6 cm⁻¹, 1.3 km/s, 41 ps, 1.1%. The modes nearest Γ also stand for the longer waves that the mesh misses, so their shares, and those of the lowest frequencies, depend on the mesh. The four-phonon rates are sampled at random, so the lifetime and share of a mode that is scattered mostly that way can be far off.", "It would be 32% higher without four-phonon scattering, the same with one isotope of each element, and the same by relaxation times, which treat every collision as resisting the flow. Tunnelling between modes gives 39% of it, or 0.17 W/(m K), which is left out of the shares of the heat above. Our own correction for the longest sound waves, which phono3py's mesh samples poorly, gives 6% of the conductivity. In grains of 100 nm, whose walls scatter every phonon, it is 0.39 W/(m K), or 93% as much. That includes 0.17 W/(m K) of tunnelling, which was calculated again with the walls' scattering added to the modes' widths. Of the heat in those grains, tunnelling aside, half is carried below 26 cm⁻¹ and nine tenths below 69, and the lowest three branches carry 68%. With tunnelling, the conductivity within such a grain is 0.28 W/(m K) along a, 0.33 along b and 0.56 along c. Tunnelling isn't calculated again for the mean values without four-phonon scattering and with one isotope of each element, but is held at 0.17 W/(m K).", "By the fitted force constants, the lowest optical mode at Γ is 33 cm⁻¹, with 100% of its kinetic energy on Br (100% on Br2); and the lowest mode of the waves that double the cell, at the zone-boundary point q = (1, 0, 0) ≡ (0, 1, 0), is 16 cm⁻¹, with 98% of its kinetic energy on Br (82% on Br2 and 16% on Br1). Under 40 cm⁻¹ the fit can be off by tens of cm⁻¹, and can hide a weak instability. A mode can be low because its atoms are heavy, so these shares needn't show which atom is held most loosely.", "At 300 K its phonons are strongly damped. Heat then also shifts their frequencies, which is left out, and can change the value by a third or more.", "A separate calculation of its harmonic spectrum, by frozen waves, found no imaginary mode at its own wavevectors.", "The remaining notes are on the crystal's structure and ground state.", "The crystal lies 22 meV per atom above another structure of this formula, one from the Materials Project in space group P-31c.", "The magnetic order is undecided, since the lowest states are too close to rank with confidence.", "The gap depends on the order: in r²SCAN+U and on the same k-points, another state, with opposed spins and no net moment, has a gap that is 0.14 eV wider."]}, "run_times": {"this_property": ["Drawing of randomly displaced supercells: 1 s on 4 vCPUs (AMD EPYC).", "r²SCAN+U single point, 158 runs (spin-polarised): from 71 s (27 atoms, 2×2×2 k-mesh) to 23 min (45 atoms, 6 k-points) on 16 vCPUs, summing to 8.2 h.", "r²SCAN+U single point, 4 runs (27 atoms, 6 k-points, spin-polarised): 3.1 to 3.8 min each on 4 vCPUs (AMD EPYC), summing to 14 min.", "PBEsol+U single point, 5 runs (9 atoms, spin-polarised): from 9 s (3×3×3 k-mesh, light settings) to 46 s (32 k-points) on 4 vCPUs (AMD EPYC), summing to 1.8 min.", "PBEsol+U single point, 2 runs (9 atoms, spin-polarised): 27 s (32 k-points) and 53 s (48 k-points) on 16 vCPUs (AMD EPYC).", "PBEsol+U search for the lowest filling of the orbitals, 3 runs (9 atoms, spin-polarised, light settings): from 8 s to 1.9 min (both of those: 18 k-points) on 4 vCPUs (AMD EPYC), summing to 3.2 min.", "PBEsol+U relaxation (9 atoms, 32 k-points, spin-polarised, 8 steps): 2.8 min on 4 vCPUs (AMD EPYC).", "PBEsol+U relaxation, 3 runs (9 atoms, spin-polarised): from 20 s (48 k-points, 2 steps) to 54 s (180 k-points, 2 steps) on 16 vCPUs (AMD EPYC), summing to 2.0 min.", "PBEsol+U single point, with its SCF unconverged (9 atoms, 48 k-points, spin-polarised): 87 s on 4 vCPUs (AMD EPYC).", "PBEsol+U single point with band energies, 2 runs (9 atoms, 180 k-points, spin-polarised): 23 s (bands at 16 k-points) and 29 s (bands at 114 k-points) on 16 vCPUs (AMD EPYC).", "PBEsol+U DFPT permittivity and Born charges with their ground state (9 atoms, 4×4×4 k-mesh, 4×4×4 k-mesh for the field's response in a reduced basis, 384-point k-mesh for the sum of the electric susceptibility, spin-polarised): 2.5 min on 16 vCPUs (Intel Xeon).", "phono3py and FourPhonon, phonon Boltzmann transport with three-phonon scattering and randomly sampled four-phonon processes, after a fit of force constants to given forces (9 atoms, 1,210 three-phonon q-points): 8.8 min on 16 vCPUs (AMD EPYC).", "Together these used 137 vCPU-hours."]}}